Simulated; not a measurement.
{"formula": "Zn8Ga6Al", "space_group": "R-3", "property": "relaxed structure and formation energy", "method": {"name": "r²SCAN", "program": "dft", "known_error": "On alloys and other crystals with few anions or none in our tests, it missed measured formation enthalpies by 0.05 eV per atom and volumes by 1.5% on average. Its competing phases and elements may have used any of our builds. Put on one zero, their energies agreed within 0.13 meV per atom in nine of ten, but about one magnetic run in fifty ended in another state."}, "notes": ["DFT took every step of the relaxation. No distortion of lower symmetry was looked for, except any that an order of spins or orbitals brings, so the crystal may be unstable against one.", "The hull is built from a list of measured and predicted phases of these elements, in the same method. Most of those were relaxed by a learned potential and then loosely by DFT, which in a few left the potential's cell as it was.", "The states at the Fermi level are averaged over about 0.1 eV.", "A label such as Zn1 counts that element's sites, in the structure's order.", "The formation energy is relative to hcp Zn, α-Ga and fcc Al.", "Our list of phases has no other structure of this formula, so none was compared."], "caution": "Some of these results are doubtful; see the notes after them.", "structure": {"cell": {"a": 8.493, "c": 12.116}, "sites": [["Zn", "6c", 0, 0, 0.2193], ["Zn", "18f", 0.0366, 0.4222, 0.5758], ["Ga", "18f", 0.0452, 0.2141, 0.411], ["Al", "3a", 0, 0, 0]], "relaxed_in": "r²SCAN", "before_relaxation": {"source": "a calculated one from the Alexandria database", "space_group": "R-3", "cell": {"a": 8.376, "c": 12.994}, "sites": [["Zn", "6c", 0, 0, 0.2109], ["Zn", "18f", 0.0355, 0.4168, 0.5715], ["Ga", "18f", 0.033, 0.2111, 0.4072], ["Al", "3a", 0, 0, 0]]}}, "values": {"formation_energy_eV_per_atom": 0.13, "energy_above_hull_meV_per_atom": 130, "cohesive_energy_eV_per_atom": 2.03, "band_gap_eV": 0.0, "states_at_fermi_level_per_eV_per_atom": 0.29, "unenhanced_sommerfeld_coefficient_mJ_per_K2_per_mol_of_atoms": 0.69, "density_g_per_cm3": 6.37, "volume_Å3_per_atom": 16.82, "magnetic_order": "none", "dimensions_of_bonding": 3, "is_polar": false, "nearest_neighbours_Å": {"Zn–Zn": 2.52, "Zn–Ga": 2.54, "Zn–Al": 2.58}, "neighbours": {"Zn1": "1 Al at 2.66 Å, 6 Zn (3 at 2.80 and 3 at 2.85 Å) and 3 Ga at 2.85 Å", "Zn2": "5 Zn (3 at 2.52 to 2.85 and 2 at 3.21 Å), 4 Ga (3 at 2.54 to 2.78 and 1 at 3.19 Å) and 1 Al at 2.58 Å", "Ga": "5 Zn at 2.54 to 3.19 Å and 5 Ga (2 at 2.72, 1 at 2.78 and 2 at 2.88 Å)", "Al": "8 Zn (6 at 2.58 and 2 at 2.66 Å) [cube]"}, "shortest_distances_of_other_pairs_Å": {"Ga–Al": 3.94}, "lowest_mixture_of_other_formulas": [{"formula": "Zn", "share_of_atoms": 0.533}, {"formula": "Ga", "share_of_atoms": 0.4}, {"formula": "Al", "share_of_atoms": 0.067}], "energy_above_that_mixture_meV_per_atom": 130, "lower_form_from_a_second_start": {"space_group": "R-3m", "cell": {"a": 7.794, "c": 14.212}, "sites": [["Zn", "6c", 0, 0, 0.2961], ["Zn", "18f", 0.331, 0, 0], ["Ga", "18h", 0.1294, 0.8706, 0.1579], ["Al", "3b", 0, 0, 0.5]]}}, "notes_on_the_results": {"notes": ["Started from a learned potential's guess instead, DFT relaxes the crystal into another form, with space group R-3m and 16.62 Å³ per atom, which is 36 meV per atom lower, and which the energy above the hull doesn't count.", "Neighbours in that form: Zn1 has 3 Ga at 2.63 Å, 6 Zn at 2.66 Å and 1 Al at 2.90 Å. Zn2 has 5 Zn (2 at 2.58, 1 at 2.64 and 2 at 2.66 Å) and 4 Ga (2 at 2.63 and 2 at 2.86 Å). Ga has 5 Zn (3 at 2.63 and 2 at 2.86 Å), 1 Al at 2.76 Å and 4 Ga (2 at 2.76 and 2 at 3.03 Å). Al has 6 Ga at 2.76 Å and 2 Zn at 2.90 Å.", "The other values and the later notes are of the crystal, and not of that form.", "No lower state came from starting with parallel spins."]}, "run_times": {"relaxation_and_ground_state": ["The learned potential PET-MAD, first guess at the structure, which DFT may not use (15 atoms): 18 s on 4 vCPUs (AMD EPYC).", "r²SCAN single point, 4 runs (15 atoms): from 10 s to 11 s (both of those: 50 k-points, spin-polarised) on 4 vCPUs (Intel Xeon), summing to 41 s.", "r²SCAN single point, 5 runs (15 atoms): from 5 s (162 k-points, spin-polarised, light settings) to 12 s (400 k-points) on 16 vCPUs (AMD EPYC), summing to 38 s.", "r²SCAN relaxation, 5 runs (15 atoms): from 10 s (400 k-points, 5 steps) to 17 s (162 k-points, 11 steps) on 16 vCPUs (AMD EPYC), summing to 70 s.", "r²SCAN single point with band energies (15 atoms, 6×6×6 k-mesh, bands at 156 k-points): 29 s on 16 vCPUs (Intel Xeon).", "Together these used 40 vCPU-minutes."]}}